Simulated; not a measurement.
{"formula": "Y2Mo4O15", "space_group": "P2_1/c", "property": "relaxed structure and ground state", "method": {"name": "LDA", "program": "dft", "in_general": "The crystal is relaxed with density functional theory in a plane-wave PAW code, using LDA, the local density approximation, with spin. DFT starts from a learned potential's guess (PET-MAD or PET-OMat) where that lies near the starting structure, and from the starting structure too where the guess goes far. A few collinear magnetic orders are tried wherever a moment survives, and the relaxation keeps the starting symmetry unless such an order lowers it. All this is at 0 K, for perfectly ordered crystals, without zero-point energy, spin–orbit coupling, a Hubbard U or long-range dispersion forces.", "caveats": ["Its PAW files were made for PBE, and in tests two programs' LDA formation energies typically differed by 0.01 eV per atom, and by 0.02 in oxides."]}, "values": {"volume_Å3_per_atom": 15.06, "density_g_per_cm3": 4.21, "formation_energy_eV_per_atom": -2.681, "band_gap_eV": 3.35, "least_direct_gap_eV": 3.4, "magnetic_order": "none"}, "structure": {"cell": {"a": 6.619, "b": 9.523, "c": 10.425, "beta": 105.72}, "sites": [["Y", "4e", 0.2849, 0.0217, 0.724], ["Mo", "4e", 0.1177, 0.0997, 0.1554], ["Mo", "4e", 0.4188, 0.7449, 0.9872], ["O", "2a", 0, 0, 0], ["O", "4e", 0.062, 0.0311, 0.2973], ["O", "4e", 0.1081, 0.2181, 0.6448], ["O", "4e", 0.2437, 0.6327, 0.3833], ["O", "4e", 0.2813, 0.6526, 0.0816], ["O", "4e", 0.3835, 0.0629, 0.1781], ["O", "4e", 0.3744, 0.1668, 0.9011], ["O", "4e", 0.4821, 0.127, 0.6087]], "relaxed_in": "LDA", "starting_structure": "a measured one from the Crystallography Open Database", "before_relaxation": {"space_group": "P2_1/c", "cell": {"a": 6.819, "b": 9.591, "c": 10.53, "beta": 105.59}, "sites": [["Y", "4e", 0.2874, 0.023, 0.7232], ["Mo", "4e", 0.1211, 0.0951, 0.1561], ["Mo", "4e", 0.4183, 0.7432, 0.9887], ["O", "2a", 0, 0, 0], ["O", "4e", 0.0547, 0.028, 0.2933], ["O", "4e", 0.1112, 0.2242, 0.6464], ["O", "4e", 0.2545, 0.6345, 0.3824], ["O", "4e", 0.2776, 0.6528, 0.0796], ["O", "4e", 0.3781, 0.0569, 0.1832], ["O", "4e", 0.3824, 0.1682, 0.8995], ["O", "4e", 0.4782, 0.127, 0.6028]]}}, "measured": ["Measured at an unlisted temperature: a = 6.819 Å, b = 9.591 Å, c = 10.530 Å and β = 105.59° (Laufer et al., New Journal of Chemistry, 2013; COD 7054112). The relaxed volume is 4.6% smaller. In the measured cell, the relaxed fractional coordinates put every atom within 0.10 Å of its measured place."], "notes_on_the_results": {"notes": ["Relaxed Y₂Mo₄O₁₅: space group P2_1/c, 42 atoms in the primitive cell, 15.06 Å³ per atom, 4.21 g/cm³", "Neighbours: Y has 7 O at 2.22 to 2.30 Å. Mo1 has 5 O (4 at 1.74 to 1.86 and 1 at 2.34 Å) [distorted MoO₅ trigonal bipyramid]. Mo2 has 4 O (3 at 1.75 and 1 at 1.79 Å) [MoO₄ tetrahedron]. O1 has 2 Mo at 1.86 Å (180° apart). O2, O3, O5, O6, O7 and O8 have 1 Mo at 1.74 to 1.75 Å and 1 Y at 2.22 to 2.30 Å. O4 has 2 Mo at 1.79 and 2.34 Å and 1 Y at 2.29 Å. The shortest Y–Mo distance is 3.44 Å and Mo–Mo 3.71 Å.", "Formation energy: −2.681 eV per atom, from hcp Y (space group P6_3/mmc), bcc Mo (space group Im-3m) and O₂ molecules.", "Magnetism: no moments survive from a start with parallel spins.", "Band gap (LDA): 3.35 eV, indirect, from the zone-boundary point k = (0.5, 0, −0.5) to Γ. The least direct gap is 3.40 eV, at the zone-boundary point k = (0.5, 0, 0). Here k is in the reciprocal axes of the conventional cell."]}, "run_times": {"this_calculation": ["The learned potential PET-MAD, first guess at the structure, which DFT may not use (42 atoms): 17 s on 4 vCPUs (AMD EPYC).", "LDA single point, 2 runs (42 atoms): 9 s (20 k-points, spin-polarised) and 14 s (60 k-points) on 16 vCPUs (AMD EPYC).", "LDA relaxation (42 atoms, 20 k-points, 7 steps): 14 s on 16 vCPUs (Intel Xeon).", "LDA single point with band energies, 3 runs (42 atoms, 20 k-points): from 10 s (bands at 15 k-points) to 19 s (bands at 39 k-points) on 16 vCPUs, summing to 45 s.", "Together these used 23 vCPU-minutes."]}}